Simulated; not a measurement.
{"formula": "MgMnGa4Se8", "space_group": "P-4", "property": "magnetic ordering temperature, exchange couplings and magnons", "method": {"name": "r²SCAN+rVV10 fit to collinear orders' energies, with a classical Monte Carlo", "program": "The DFT code and UppASD 6.0.2", "known_error": "On insulators in our tests, it came within a quarter of the measured ordering temperature for 8 of 17, and was mostly too high."}, "notes": ["The couplings are from the energies of collinear orders, with the relaxed crystal held. 10 runs were made, in cells of up to 28 atoms. The k-meshes have 16 to 27 points.", "The Curie–Weiss temperature is much rougher than an ordering temperature, and can have the wrong sign where couplings compete.", "A coupling's neighbours are the number of such pairs that an atom of its first site has, on average.", "With the same couplings, quantum spins S would have mean-field and Curie–Weiss temperatures (S + 1)/S times as large as these classical ones.", "For Cr, Mn, Fe and Ni, r²SCAN's couplings are about 1.2 to 2.2 times too strong (judging by Alaei et al., arXiv:2504.15764). Classical spins order too low, which partly hides that in the temperature.", "The remaining notes are on the crystal's structure and ground state.", "Without a U, the gap in r²SCAN+rVV10 of a compound with moments on an open d shell can be several times too narrow.", "r²SCAN+rVV10 can choose the wrong magnetic order, or give one to a crystal that really has none."], "caution": "Some of these results are doubtful; see the notes after them.", "structure": {"cell": {"a": 5.685, "c": 10.767}, "sites": [["Mg", "1a", 0, 0, 0], ["Mn", "1d", 0.5, 0.5, 0.5], ["Ga", "1b", 0, 0, 0.5], ["Ga", "1c", 0.5, 0.5, 0], ["Ga", "2g", 0, 0.5, 0.2508], ["Se", "4h", 0.2327, 0.2484, 0.634], ["Se", "4h", 0.2537, 0.73, 0.8636]], "relaxed_in": "r²SCAN+rVV10", "starting_structure": "a calculated one, made by putting other elements into a structure from the Materials Project or the Crystallography Open Database and relaxing it with the learned potential PET-OMat"}, "values": {"neel_temperature_K": 14, "mean_field_temperature_K": 22, "curie_weiss_temperature_K": -29, "model_keeps_the_order": true, "magnon_bandwidth_meV": 2.6, "mean_spins_with_what_they_induce_μB": {"Mn": 5.0}, "chief_couplings": [{"pair": "Mn–Mn", "distance_Å": 5.68, "neighbours": 4, "spins": "half opposed", "J_meV": -0.49}, {"pair": "Mn–Mn", "distance_Å": 8.04, "neighbours": 4, "spins": "opposed", "J_meV": -1.31}, {"pair": "Mn–Mn", "distance_Å": 10.77, "neighbours": 2, "spins": "opposed", "J_meV": -0.18}]}, "ground_state": {"method": "r²SCAN+rVV10", "program": "dft", "energy_above_hull_meV_per_atom": 0, "magnetic_order": "antiferromagnetic"}, "notes_on_the_results": {"notes": ["They are fitted to E = −Σ J e·e over pairs of unit vectors, so a positive J favours parallel spins. There are 3 couplings, out to 10.8 Å, which take in those of longer bonds. The fit misses the energies by 0.03 meV per spin, where those energies span 6.6 meV per spin.", "All of one atom's couplings add up to: Mn +5.62 meV. In such a sum each counts as positive where it favours this order. In the model, parallel spins lie 6.6 meV per spin above this order, with the structure held.", "In the model this order is stable against every small turn, so no spiral, canting or other order lies lower.", "The order's stiffness depends on distant couplings, which stand in for all longer ones, so the Monte Carlo's figure is rough.", "The magnons are from linear spin-wave theory without anisotropy, and long waves travel at 2.2 km/s in the fastest direction and 1.0 in the slowest. But the long waves depend too much on distant couplings for that to be given as a value."]}, "run_times": {"this_property": ["r²SCAN+rVV10 single point, 10 runs (28 atoms, spin-polarised): from 13 s to 24 s (both of those: 16 k-points) on 16 vCPUs (AMD EPYC), summing to 3.1 min.", "UppASD, classical Heisenberg Monte Carlo temperature scan with the model's ground state and spin waves (2 spins and 10 couplings per cell, supercells of some thousands of spins): 15 s on 16 vCPUs (Intel Xeon).", "Together these used 53 vCPU-minutes."]}}